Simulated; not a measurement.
{"step": "Si–H + H₂O → Si–OH + H₂", "site": "a dangling bond on Si, backed by two Si and one Ge", "place": "0.8 Å into the Si₀.₅Ge₀.₅ from interface 2, strained Si₀.₅Ge₀.₅(001) under SiO₂", "stack": "SiO₂ on strained Si₀.₅Ge₀.₅(001)", "series": ["a molecule that takes the H off one passivated site (at H110, a dangling bond on Si, backed by two Si and one Ge) in a stack of SiO₂ on strained Si₀.₅Ge₀.₅(001), by the molecule", "the step X–H + H₂O → X–OH + H₂ (X is the site's own atom), at the dangling bonds in a stack of SiO₂ on strained Si₀.₅Ge₀.₅(001)", "X–H + H₂O → X–OH + H₂ (X is the site's own atom), at the dangling bond that H110 leaves in a stack of SiO₂ on Si(001) (model 3), and in stacks of the same bonding, by the channel's share of Ge"], "model": "The clean cell has 208 atoms and is 10.9 × 10.9 Å in the plane. It repeats 18 Å of Si₀.₅Ge₀.₅ and 12 Å of amorphous SiO₂, with no vacuum. In the plane the Si₀.₅Ge₀.₅ has r²SCAN's lattice constant of Si (a = 5.444 Å). The alloy is ordered, but its atoms that bond to the film's anions are all Si, and so are those that bear H. Its band edges are those of a 16-atom cell, which in r²SCAN lay within 0.06 eV (about 10% of the gap) of the mean of six random 64-atom ones. The film is one small, fully bonded network of about 2.2 g/cm³, which stands in for the glass. The channel's atoms with one, two and three bonds to O number 2, 5 and 2 at interface 1, and 2, 5 and 0 at interface 2. The cell has the bonds of a model of SiO₂ on Si(001). That is one of 48 networks that were annealed by switching bonds under a model of springs, with six H atoms on chosen sorts of site. The learned potential PET-MAD relaxed the lowest, and r²SCAN chose among eight for a low energy, a clean gap, a small field in the channel and a usual density. The cell was aged until 47 anneals and pushes with PET-MAD proposed nothing that r²SCAN put 0.01 eV lower. r²SCAN then relaxed its atoms and its period. A real interface has many local structures, and this is only one. The disorder of so small a cell leaves a built-in field of about 0.5 V/nm in the film, in HSE06, which shifts its levels with depth.", "method": "Plane-wave PAW DFT in our DFT code, with waves that fade out about a cutoff of 510 eV and end at 561, the one k-point (¼, ¼, ¼) and 0.01 eV of Gaussian smearing. A model of springs sketched routes for this step, with its possible partners and the sides from which they meet. A learned potential followed those, and proposed 3 routes. The meta-GGA r²SCAN took a single point at each one's top, and relaxed the ends of each, with all atoms free in a fixed lattice. It ran a climbing-image nudged elastic band of five inner images on 2 of them, and the one with about the lowest top is given, with a preference for the named bonds and for low ends. The screened hybrid HSE06 then relaxed that route's ends and band again. The values in the double range-separated hybrid HISS are single points on HSE06's structures. The values in r²SCAN+rVV10 and the GGA RPBE are single points on r²SCAN's structures. The periodic images of each stage's fitted dipole are removed by this study's own model of layered dielectrics. Every functional's start, top and end were solved with a search for lower electronic states. This is one step at one site of one model, and another mechanism can be lower. The energies have no vibrations, tunnelling or temperature.", "known_errors": "Against 10 measured activation energies of H₂'s reaction with dangling bonds and of the H's loss, with zero-point terms, HSE06 was 0.35 eV off on average (16% of their size). That missed our marks, but beat predicting no change between like cases. The others' mean misses were: HISS 0.36 eV (17%), r²SCAN 0.39 eV (18%). At the Si and Ge of a channel, its barriers counted from H₂ in the gas were on average 0.33 eV too low (21%), and its energies to free an H atom 0.48 eV too high (18%). Some of the measured barriers count from H₂ dissolved in the oxide, which could move that first error by 0.1 eV (6%) either way. Those are all in Si, SiGe, SiC or SiO₂, and no other material's, passivant's or step's energy was checked. In 162 cases drawn at random, a wider search from another seed found a top over 0.1 eV lower in r²SCAN for 11, by up to 1.05 eV (65% of its barrier). In 124 cases, VASP's r²SCAN barrier on the same structures differed by 0.01 eV on average (0.9%).", "conventions": "The reaction energy is the end's less the start's. Each is this route's own local minimum, with the reactants or the products side by side, and their lowest form can lie well under it. Atoms keep their numbers in the clean stack, but for added ones and the site's own H, which follow those, and z runs across the layers. Each near atom is given in one periodic image, so a bond may cross the cell's edge. An IAO charge is an atom's charge in our DFT code's intrinsic atomic orbitals.", "bonds_in_HSE06": {"broken": ["Si7–H209", "O210–H212"], "formed": ["Si7–O210", "H209–H212"]}, "barrier_eV": {"HSE06": 1.25, "HISS": 1.44, "r²SCAN": 1.21, "r²SCAN+rVV10": 1.2, "RPBE": 1.11}, "reverse_barrier_eV": {"HSE06": 1.38, "HISS": 1.54, "r²SCAN": 1.38, "r²SCAN+rVV10": 1.38, "RPBE": 1.31}, "reaction_energy_eV": {"HSE06": -0.13, "HISS": -0.1, "r²SCAN": -0.17, "r²SCAN+rVV10": -0.18, "RPBE": -0.21}, "eV over the neutral passivated site alone and H₂O in the gas": {"start": {"HSE06": 0.48, "HISS": 0.38, "r²SCAN": 0.24, "r²SCAN+rVV10": 0.03, "RPBE": 0.95}, "top": {"HSE06": 1.73, "HISS": 1.82, "r²SCAN": 1.45, "r²SCAN+rVV10": 1.23, "RPBE": 2.06}, "end": {"HSE06": 0.35, "HISS": 0.28, "r²SCAN": 0.06, "r²SCAN+rVV10": -0.15, "RPBE": 0.75}}, "agreement_of_the_functionals": {"spread_of_the_barrier": "0.33 eV, or 26% of HSE06's barrier", "all_give_the_reaction_energy_one_sign": true}, "paths": {"HSE06": {"distance_along_it_angstrom": [0.0, 1.42, 2.81, 3.65, 5.22, 6.84, 8.55], "uncorrected_energy_eV": [0.0, 0.06, 0.25, 0.35, 0.55, 1.25, -0.13], "lengths_angstrom": {"Si7–H209": [1.48, 1.47, 1.46, 1.46, 1.48, 1.77, 2.48], "Si7–O210": [4.31, 3.53, 3.11, 2.81, 2.31, 1.82, 1.66], "H209–H212": [3.23, 2.62, 2.3, 2.18, 1.96, 1.11, 0.75], "O210–H212": [0.96, 0.96, 0.96, 0.96, 0.96, 1.16, 2.38]}}, "r²SCAN": {"distance_along_it_angstrom": [0.0, 1.46, 3.01, 4.48, 5.93, 7.18, 8.92], "uncorrected_energy_eV": [0.0, 0.05, 0.28, 0.44, 0.65, 1.21, -0.18], "lengths_angstrom": {"Si7–H209": [1.48, 1.48, 1.46, 1.46, 1.5, 1.75, 2.48], "Si7–O210": [4.33, 3.59, 3.09, 2.62, 2.17, 1.83, 1.66], "H209–H212": [3.31, 2.6, 2.24, 2.12, 1.93, 1.12, 0.74], "O210–H212": [0.96, 0.96, 0.96, 0.96, 0.97, 1.16, 2.43]}}}, "hydrogen's_vibrations_in_r²SCAN": {"moving_atoms_with_all_others_held": ["H209", "H212"], "harmonic_modes_per_cm": {"start": [290, 563, 663, 1146, 2190, 3726], "top": ["1208i", 582, 1028, 1233, 1611, 1854], "end": [244, 307, 471, 627, 772, 4347]}, "zero_point_energy_to_add_eV": {"barrier": {"H": -0.141, "D": -0.1}, "reverse_barrier": {"H": -0.029, "D": -0.02}, "reaction_energy": {"H": -0.112, "D": -0.079}}}, "rates": {"about": "Estimates as (kT/h) exp(−barrier/kT), with any zero-point term above, and with no entropy or tunnelling. They are for atoms that already lie as at that end, so the supply of a reactant isn't in them. A barrier under 0.15 eV has none, nor has a path with no top between its ends, or an end that is held or that lies over a dip. The isotope ratio is from the harmonic partition functions of the modes above. An error of 0.1 eV is a factor of 18 at 125 °C, and of 6 at 400 °C.", "forward at 125 °C": {"log10_per_second": {"HSE06": -1.1, "HISS": -3.5, "r²SCAN": -0.6, "r²SCAN+rVV10": -0.5, "RPBE": 0.7}, "spread_in_decades": 4.2, "rate_over_that_with_D_for_every_moving_H": 4.3}, "forward at 400 °C": {"log10_per_second": {"HSE06": 4.8, "HISS": 3.4, "r²SCAN": 5.1, "r²SCAN+rVV10": 5.2, "RPBE": 5.9}, "spread_in_decades": 2.5, "rate_over_that_with_D_for_every_moving_H": 2.7}, "reverse at 125 °C": {"log10_per_second": {"HSE06": -4.2, "HISS": -6.2, "r²SCAN": -4.2, "r²SCAN+rVV10": -4.2, "RPBE": -3.3}, "spread_in_decades": 2.9, "rate_over_that_with_D_for_every_moving_H": 2.3}, "reverse at 400 °C": {"log10_per_second": {"HSE06": 3.0, "HISS": 1.8, "r²SCAN": 3.0, "r²SCAN+rVV10": 3.0, "RPBE": 3.6}, "spread_in_decades": 1.8, "rate_over_that_with_D_for_every_moving_H": 2.1}}, "electrons_in_HSE06": {"gap of Si₀.₅Ge₀.₅, eV": 0.74, "start": {"iao_charges": {"H209": -0.07, "O210": -0.79, "H211": 0.38, "H212": 0.38, "Si7": 0.11}}, "top": {"iao_charges": {"H209": -0.25, "O210": -0.71, "H211": 0.41, "H212": 0.32, "Si7": 0.46}}, "end": {"iao_charges": {"H209": -0.03, "O210": -0.81, "H211": 0.4, "H212": 0.06, "Si7": 0.58}}}, "ends_in_HSE06": {"start": [{"atom": "H209", "bonds_angstrom": {"Si7": 1.481}}, {"atom": "O210", "bonds_angstrom": {"H212": 0.959, "H211": 0.96}, "bond_angles_degrees": [103.4]}, {"atom": "H211", "bonds_angstrom": {"O210": 0.96}}, {"atom": "H212", "bonds_angstrom": {"O210": 0.959}}, {"atom": "Si7", "bonds_angstrom": {"H209": 1.481, "Si16": 2.369, "Ge15": 2.39, "Si8": 2.41}, "bond_angles_degrees": [104.6, 105.8, 107.7, 110.4, 111.9, 116.0]}], "end": [{"atom": "H209", "bonds_angstrom": {"H212": 0.746}}, {"atom": "O210", "bonds_angstrom": {"H211": 0.962, "Si7": 1.656}, "bond_angles_degrees": [115.8]}, {"atom": "H211", "bonds_angstrom": {"O210": 0.962}}, {"atom": "H212", "bonds_angstrom": {"H209": 0.746}}, {"atom": "Si7", "bonds_angstrom": {"O210": 1.656, "Ge15": 2.358, "Si16": 2.396, "Si8": 2.414}, "bond_angles_degrees": [102.1, 108.1, 108.1, 108.4, 109.0, 120.7]}]}, "near_atoms_in_HSE06_angstrom": {"start": {"H212": [1.55, 0.46, -1.69], "H209": [-0.89, -0.05, 0.37], "O210": [1.02, 1.18, -2.05], "H211": [0.56, 1.53, -1.29], "Si7": [-0.61, 0.18, 1.8], "O186": [-1.06, -1.95, -1.19], "O146": [1.56, -1.38, -1.3], "O185": [1.25, 2.48, 0.27], "Si8": [1.04, 1.94, 1.83], "Si116": [0.3, -2.14, -2.04], "Si128": [-2.65, -1.87, -0.93], "Si139": [2.83, -1.89, -0.41], "Si16": [0.18, -1.7, 3.02], "O175": [-2.92, -1.95, 0.67], "O159": [-1.03, 0.99, -3.61], "O170": [-1.76, 2.79, -1.61], "O156": [2.24, -2.93, 0.65], "O167": [-3.29, -0.49, -1.5], "O160": [3.61, -0.67, 0.3], "O194": [0.08, -1.47, -3.48], "Ge15": [-2.51, 1.04, 2.96], "Si6": [1.3, -3.43, 1.88], "Si129": [2.35, 3.47, -0.42], "Si140": [-1.93, 2.24, -3.14], "Ge11": [2.92, 1.03, 3.0], "Si118": [-0.13, -0.11, -4.36], "O199": [3.37, 2.68, -1.38], "Si120": [-2.5, 3.75, -0.52], "Si3": [4.46, -0.12, 1.61], "O176": [1.29, 0.49, -4.78], "O195": [3.53, 1.36, -3.74]}, "top, those over 0.1 Å from the start": {"H212": [0.0, 0.0, 0.0], "H209": [0.76, -0.38, 0.72], "O210": [-1.08, 0.4, 0.09], "H211": [-1.24, 1.27, -0.3], "Si7": [-0.49, 0.24, 1.8], "O146": [1.6, -1.37, -1.48], "O159": [-0.75, 1.01, -3.34], "O170": [-1.76, 2.75, -1.51], "O156": [2.15, -2.83, 0.59], "O194": [0.03, -1.55, -3.54], "Si140": [-1.81, 2.2, -3.07], "O199": [3.25, 2.54, -1.46]}, "end, those over 0.1 Å from the start": {"H212": [1.2, -0.23, 0.27], "H209": [1.51, -0.3, 0.95], "O210": [-1.13, 0.23, 0.24], "H211": [-0.79, 0.94, -0.31], "Si7": [-0.73, 0.3, 1.84], "O186": [-0.99, -2.05, -1.21], "O146": [1.65, -1.4, -1.48], "O185": [1.17, 2.42, 0.25], "Si16": [0.1, -1.65, 2.98], "O159": [-0.75, 1.0, -3.34], "O156": [2.17, -2.84, 0.6], "O160": [3.74, -0.71, 0.21], "O194": [0.05, -1.55, -3.53], "Ge15": [-2.59, 1.11, 3.04], "Si129": [2.31, 3.38, -0.42], "Si140": [-1.82, 2.19, -3.08], "O199": [3.24, 2.49, -1.41]}}, "other_routes_in_r²SCAN": ["Its top lies 0.14 eV over the given one's."], "run_times": ["r²SCAN relaxation in our DFT code (208 atoms): 57 s on 16 vCPUs (AMD EPYC).", "r²SCAN single point with a search for lower states in our DFT code, 4 runs (208 to 211 atoms): 113 to 194 s each on 16 vCPUs (AMD EPYC, Intel Xeon).", "sketches of the reaction's routes from a model of springs: 5 s on 2 vCPUs (AMD EPYC).", "searches for saddles and their ends with a learned potential, and not DFT (211 atoms): 85 s on one shared H100.", "r²SCAN single point in our DFT code, 3 runs (211 atoms): 40 to 65 s each on 16 vCPUs (AMD EPYC, AMD EPYC 9755, Intel Xeon).", "r²SCAN relaxation of a reaction's end in our DFT code, 6 runs (211 atoms): 62 to 234 s each on 16 vCPUs (AMD EPYC, Intel Xeon).", "r²SCAN elastic band in our DFT code, 2 runs (211 atoms): 1,046 to 1,631 s each on 16 vCPUs (Intel Xeon).", "HSE06 relaxation in our DFT code (208 atoms): 292 s on 16 vCPUs (AMD EPYC).", "HSE06 single point with a search for lower states in our DFT code (208 atoms): 31 s on one H200.", "HSE06 relaxation of a reaction's end in our DFT code, 2 runs (211 atoms): 502 to 642 s each on 16 vCPUs (Intel Xeon).", "HSE06 elastic band in our DFT code (211 atoms): 127 s on one H100.", "HSE06 single point with a search for lower states in our DFT code, 3 runs (211 atoms): 854 to 1,022 s each on 32 vCPUs (AMD EPYC 9755).", "HISS single point with a search for lower states in our DFT code, 3 runs (211 atoms): 882 to 1,119 s each on 32 vCPUs (AMD EPYC 9755).", "HISS single point with a search for lower states in our DFT code (208 atoms): 64 s on one H100.", "RPBE single point with a search for lower states in our DFT code, 4 runs (208 to 211 atoms): 84 to 256 s each on 16 vCPUs (AMD EPYC, Intel Xeon).", "r²SCAN+rVV10 single point with a search for lower states in our DFT code, 4 runs (208 to 211 atoms): 103 to 323 s each on 16 vCPUs (AMD EPYC, Intel Xeon).", "r²SCAN displacements of hydrogen in our DFT code, 3 runs (211 atoms): 213 to 247 s each on 16 vCPUs (AMD EPYC)."]}